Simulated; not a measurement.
{"formula": "Ba3PuSe7", "space_group": "Imm2", "property": "relaxed structure and formation energy", "method": {"name": "r²SCAN+rVV10", "program": "dft", "known_error": "On compounds of Pa to Cm in our tests, with or without rVV10, it missed over 50 measured formation enthalpies by 0.07 to 0.08 eV per atom and 147 volumes by 2.2% on average."}, "notes": ["A learned potential took the relaxation's first steps, and DFT finished it. No distortion of lower symmetry was looked for, except any that an order of spins or orbitals brings, so the crystal may be unstable against one.", "The values with spin–orbit coupling rest on a further run, with no atom moved and the spins started along c. All the others leave it out. With Pa to Cm we haven't tested the coupling's effect on the formation energy against measurement, and it can differ much between functionals and between programs.", "The hull is built from a list of measured and predicted phases of these elements, in the same method. Most of those were relaxed by a learned potential and then loosely by DFT, which in a few left the potential's cell as it was.", "In our tests the cohesive energies of Th to Cm missed by up to 1 eV per atom.", "The density takes Pu's mass number as 244.", "A label such as Ba1 counts that element's sites, in the structure's order.", "The formation energy is relative to bcc Ba, distorted δ-Pu (not its usual form, antiferromagnetic in r²SCAN+rVV10, unlike the real metal) and trigonal Se.", "Our list of phases has no other structure of this formula, so none was compared.", "A partly filled 5f shell has several states in r²SCAN, and a calculation can end in one that is up to 0.1 eV per atom above the lowest, with another gap and another ranking of the magnetic orders.", "The moments on plutonium are the spins alone, without the orbital moment, which opposes the spin and is usually as large or larger. The real moments on plutonium, and their order, may be quite different, or they may vanish. With five 5f electrons plutonium's real moment is about 1 μB at most, and with six it is zero, so a larger spin here doesn't mean a larger real moment.", "Plutonium has no stable isotope, so this crystal is radioactive.", "r²SCAN+rVV10 can choose the wrong magnetic order, or give one to a crystal that really has none."], "caution": "Some of these results are doubtful; see the notes after them.", "structure": {"cell": {"a": 5.758, "b": 12.382, "c": 9.454}, "sites": [["Ba", "2a", 0, 0, 0], ["Ba", "4d", 0, 0.2592, 0.29], ["Pu", "2b", 0, 0.5, 0.9099], ["Se", "2a", 0, 0, 0.3566], ["Se", "4c", 0.294, 0, 0.6956], ["Se", "4d", 0, 0.2687, 0.9455], ["Se", "4d", 0, 0.4041, 0.618]], "relaxed_in": "r²SCAN+rVV10", "before_relaxation": {"source": "a guess, made by putting other elements into another crystal's structure, and relaxing or resizing it with learned potentials", "space_group": "Imm2", "cell": {"a": 5.822, "b": 12.526, "c": 9.559}, "sites": [["Ba", "2a", 0, 0, 0], ["Ba", "4d", 0, 0.2602, 0.2886], ["Pu", "2b", 0, 0.5, 0.909], ["Se", "2a", 0, 0, 0.3558], ["Se", "4c", 0.2966, 0, 0.696], ["Se", "4d", 0, 0.2689, 0.9436], ["Se", "4d", 0, 0.4049, 0.6188]]}}, "values": {"formation_energy_eV_per_atom": -1.779, "energy_above_hull_meV_per_atom": 7, "cohesive_energy_eV_per_atom": 4.44, "band_gap_eV": 0.59, "gap_is_direct": false, "least_direct_gap_eV": 0.6, "density_g_per_cm3": 5.96, "volume_Å3_per_atom": 30.64, "magnetic_order": "ferromagnetic", "kind_of_order_is_decided_in_this_method": false, "net_moment_μB_per_formula_unit": 4.0, "formation_energy_with_spin_orbit_eV_per_atom": -1.782, "band_gap_with_spin_orbit_eV": 0.58, "dimensions_of_bonding": 3, "is_polar": true, "nearest_neighbours_Å": {"Se–Se": 2.37, "Pu–Se": 2.88, "Ba–Se": 3.25}, "neighbours": {"Ba1": "9 Se (4 at 3.31, 2 at 3.34 and 3 at 3.37 Å)", "Ba2": "9 Se at 3.25 to 3.88 Å", "Pu": "8 Se at 2.88 to 3.01 Å", "Se1": "2 Pu at 2.92 Å (160° apart) and 3 Ba (2 at 3.27 and 1 at 3.37 Å)", "Se2": "1 Se at 2.37 Å, 1 Pu at 2.95 Å and 3 Ba (2 at 3.33 and 1 at 3.34 Å)", "Se3": "1 Pu at 2.88 Å and 4 Ba (2 at 3.25, 1 at 3.26 and 1 at 3.37 Å)", "Se4": "1 Se at 2.38 Å, 1 Pu at 3.01 Å and 5 Ba (2 at 3.31, 1 at 3.58 and 2 at 3.88 Å)"}, "lowest_mixture_of_other_formulas": [{"formula": "BaSe", "space_group": "Fm-3m", "share_of_atoms": 0.409, "formation_energy_eV_per_atom": -2.395, "structure_is_from": "the Materials Project"}, {"formula": "Pu2Se5", "space_group": "P4_2/nmc", "share_of_atoms": 0.318, "formation_energy_eV_per_atom": -1.448, "structure_is_by_analogy": true}, {"formula": "BaSe3", "space_group": "P-42_1m", "share_of_atoms": 0.273, "formation_energy_eV_per_atom": -1.266, "structure_is_from": "the Materials Project"}], "energy_above_that_mixture_meV_per_atom": 7}, "notes_on_the_results": {"notes": ["Through its 9 Se, Ba1 shares faces with 6 Ba and 2 Pu, edges with 2 Ba, and corners with 4 Ba and 4 Pu. Through its 9 Se, Ba2 shares faces with 3 Ba and 3 Pu, edges with 7 Ba, and corners with 3 Ba and 1 Pu. Through its 8 Se, Pu shares faces with 8 Ba, and corners with 6 Ba and 2 Pu.", "The relaxed crystal is itself among the listed phases, one built by analogy with a form of Ba₃ThSe₇.", "The magnetic order is undecided, since an order that lay near or below parallel spins in rougher runs has no final run on this structure.", "A distortion to a lower symmetry strains the crystal by up to 0.5% and shifts atoms by up to 0.06 Å, which is averaged out in the structure that is given. Before that averaging, Pu has 8 Se at 2.87 to 3.01 Å.", "The band gap is indirect, from Γ to a point near k = (0.5, 0.44, 0.5). Both edges of the gap belong to the majority spin. The least direct gap within one spin lies at Γ. r²SCAN puts the filled 5f levels of plutonium too high and the empty ones too low, so the real gap may be much wider than r²SCAN's. Here k is in the reciprocal axes of the conventional cell.", "Spin–orbit coupling changes the gap by at most a third, and on average narrows the direct gaps by under a third of the least one, so the bands are taken not to be inverted by it."]}, "run_times": {"relaxation_and_ground_state": ["The learned potential PET-OMat, first guess at the structure, which DFT may not use (11 atoms): 9 s on 4 vCPUs (AMD EPYC).", "r²SCAN+rVV10 single point, 4 runs (11 atoms, spin-polarised): from 2.0 min (45 k-points, light settings) to 3.1 min (32 k-points) on 4 vCPUs (Intel Xeon), summing to 9.7 min.", "r²SCAN+rVV10 single point, 10 runs (spin-polarised): from 55 s (22 atoms, 24 k-points, light settings) to 27 min (22 atoms, 72 k-points) on 16 vCPUs, summing to 54 min.", "r²SCAN+rVV10 relaxation, 6 runs (spin-polarised): from 2.4 min (11 atoms, 135 k-points, 5 steps) to 30 min (22 atoms, 72 k-points, 9 steps) on 16 vCPUs (Intel Xeon), summing to 72 min.", "r²SCAN+rVV10 single point with band energies, 3 runs (11 atoms, spin-polarised): from 77 s (45 k-points, bands at 14 k-points) to 3.7 min (144 k-points, bands at 113 k-points) on 16 vCPUs, summing to 8.4 min.", "r²SCAN+rVV10+SOC single point with band energies, 2 runs (11 atoms, 45 k-points): 8.2 min (bands at 14 k-points) and 22 min (with a search for the band edges over many further k-points) on 16 vCPUs (Intel Xeon).", "Together these used 44 vCPU-hours."]}}